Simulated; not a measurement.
{"formula": "CsYTeSe", "space_group": "R3m", "property": "spin–orbit splittings at the band edges", "method": {"name": "r²SCAN with spin–orbit coupling", "program": "dft", "known_error": "In our tests on 11 semiconductors with no atom heavier than tellurium, r²SCAN's split-off energies were typically 5% under the measured ones (in Carrier and Wei, arXiv:cond-mat/0403409), while its gaps are usually too narrow, and its spin splittings have had only one test against measurement (Sakano et al., arXiv:1205.3005)."}, "notes": ["The bands, and so the gap, were made self-consistent with spin–orbit coupling, with no atom moved.", "Coordinates of k are in the reciprocal axes of the conventional cell.", "The remaining notes are on the crystal's structure and ground state.", "The gap in r²SCAN+rVV10 is typically 20 to 30% too narrow, by our tests.", "With spin–orbit coupling a gap in r²SCAN+rVV10 is usually too narrow, so it needn't be nearer the real one than the gap without."], "caution": "Some of these results are doubtful; see the notes after them.", "structure": {"cell": {"a": 4.331, "c": 26.116}, "sites": [["Cs", "3a", 0, 0, 0], ["Y", "3a", 0, 0, 0.1596], ["Te", "3a", 0, 0, 0.5617], ["Se", "3a", 0, 0, 0.769]], "relaxed_in": "r²SCAN+rVV10", "starting_structure": "a calculated one from the Alexandria database"}, "values": {"r²SCAN_gap_without_the_coupling_eV": 1.83, "r²SCAN_gap_with_the_coupling_eV": 1.59, "valence_top_at": "near k = (0, 0, 0.75)", "conduction_bottom_at": "zone-boundary point k = (0, 0.5, 1)", "valence_spin_splitting_meV": 1, "valence_spin_splitting_coefficient_α_eV_Å": "under 0.05", "conduction_spin_splitting_meV": 0, "conduction_spin_splitting_coefficient_α_eV_Å": "under 0.05"}, "ground_state": {"method": "r²SCAN+rVV10", "program": "dft", "energy_above_hull_meV_per_atom": 34, "magnetic_order": "none"}, "notes_on_the_results": {"notes": ["Without the coupling, the valence edge at Γ has three levels within 510 meV. With it, the second pair of levels there lies 286 meV lower than the first, and the third 967 meV lower. The closest fit to one threefold level has a split-off energy of 688 meV. That doesn't count as a value, since levels so far apart may be unrelated, and fit by chance.", "Without the coupling, the conduction edge isn't a threefold level that lies clear of the other bands, so it gets no split-off energy.", "Spins at the valence edge: the band's two branches lie within 1 meV of each other. Near Γ they have no splitting that is linear in k, or one with a coefficient under 0.05 eV Å.", "Spins at the conduction edge: the band's two branches lie within 1 meV of each other. Near the zone-boundary point k = (0, 0.5, 1) they have no splitting that is linear in k, or one with a coefficient under 0.05 eV Å. The fit gives about 0.036, which is too small to be resolved here."]}, "run_times": {"this_property": ["r²SCAN single point, 2 runs (4 atoms): 8 s (81 k-points) and 17 s (338 k-points) on 4 vCPUs (Intel Xeon).", "r²SCAN single point with band energies, 2 runs (4 atoms, 81 k-points): 5 s (bands at 8 k-points) and 16 s (bands at 51 k-points) on 4 vCPUs (Intel Xeon).", "r²SCAN+SOC single point with band energies (4 atoms, 81 k-points, with a search for the band edges over many further k-points): 15 s on 16 vCPUs (Intel Xeon).", "Together these used 7.1 vCPU-minutes."]}}